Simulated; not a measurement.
{"formula": "LiN3", "space_group": "C2/m", "property": "relaxed structure and ground state", "method": {"name": "BEEF-vdW", "program": "VASP 6.6.1", "in_general": "The crystal is relaxed with density functional theory in VASP, a plane-wave PAW code, using BEEF-vdW, a nonlocal van der Waals functional that was trained on molecules, solids and surfaces, with spin. DFT starts from a learned potential's guess (PET-MAD or PET-OMat) where that lies near the starting structure, and from the starting structure too where the guess goes far. A few collinear magnetic orders are tried wherever a moment survives, and the relaxation keeps the starting symmetry unless such an order lowers it. All this is at 0 K, for perfectly ordered crystals, without zero-point energy, spin–orbit coupling or a Hubbard U. VASP gives the energies, forces and stresses, and our own optimiser moves the atoms and the cell, with the stress corrected for the finite cutoff."}, "structure": {"cell": {"a": 5.741, "b": 3.363, "c": 5.068, "beta": 109.11}, "sites": [["Li", "2a", 0, 0, 0], ["N", "2d", 0, 0.5, 0.5], ["N", "4i", 0.4021, 0, 0.2559]], "relaxed_in": "BEEF-vdW", "starting_structure": "a calculated one from the Materials Project", "before_relaxation": {"space_group": "C2/m", "cell": {"a": 5.503, "b": 3.269, "c": 4.84, "beta": 104.78}, "sites": [["Li", "2a", 0, 0, 0], ["N", "2d", 0, 0.5, 0.5], ["N", "4i", 0.3846, 0, 0.2592]]}}, "values": {"volume_Å3_per_atom": 11.56, "density_g_per_cm3": 1.76, "formation_energy_eV_per_atom": -0.111, "band_gap_eV": 3.75, "least_direct_gap_eV": 4.26, "magnetic_order": "none"}, "notes_on_the_results": {"notes": ["Relaxed LiN₃: space group C2/m, 4 atoms in the primitive cell, 11.56 Å³ per atom, 1.76 g/cm³", "Neighbours: Li has 6 N (2 at 2.25 and 4 at 2.30 Å) [LiN₆ octahedron, angles 86 to 94°]. N1 has 2 N at 1.18 Å (180° apart). N2 has 1 N at 1.18 Å and 3 Li (1 at 2.25 and 2 at 2.30 Å). The shortest Li–Li distance is 3.33 Å.", "Formation energy: −0.111 eV per atom, from bcc Li (space group Im-3m) and N₂ molecules.", "Magnetism: no moments survive from a start with parallel spins.", "Band gap (BEEF-vdW): 3.75 eV, indirect, from the zone-boundary point k = (0, 0, 0.5) to the zone-boundary point k = (1, 0, −0.5). The least direct gap is 4.26 eV, at the zone-boundary point k = (0.5, 0.5, −0.5). Here k is in the reciprocal axes of the conventional cell."]}, "run_times": {"this_calculation": ["VASP, BEEF-vdW single point, 2 runs (4 atoms): 17 s (108 k-points, spin-polarised, light settings) and 19 s (405 k-points) on 16 vCPUs (AMD EPYC).", "The learned potential PET-OMat, finite-difference Hessian to precondition DFT's relaxation (4 atoms): 13 s on 4 vCPUs (Intel Xeon).", "VASP, BEEF-vdW relaxation (4 atoms, 108 k-points, 7 steps): 51 s on 16 vCPUs (AMD EPYC).", "VASP, BEEF-vdW single point with band energies (4 atoms, 196 k-points, bands at 450 k-points): 60 s on 16 vCPUs (AMD EPYC).", "Together these used 40 vCPU-minutes."]}}